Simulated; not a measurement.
{"formula": "C15H15Hf", "space_group": "P6_3/m", "property": "band gap", "method": {"name": "HSE06, without phonons or spin–orbit coupling, but for the values that name the coupling", "program": "dft", "known_error": "We have no test on such magnets, and in our tests on 44 magnetic insulators of 3d metals HSE06 missed the measured gap by 0.7 eV on average."}, "notes": ["The least direct gap is taken within one spin.", "HSE06's band edges were sought on its k-mesh, at points where the ground state's bands lie at or near their edges, and where its own levels pointed to a narrower gap. So a place that symmetry doesn't fix is usually taken from those bands, and is only rough.", "That is with the moments along c, and is only an estimate, since a magnet's band edges may be other states in the two methods.", "Coordinates of k are in the reciprocal axes of the conventional cell.", "The remaining notes are on the crystal's structure and ground state.", "r²SCAN+rVV10 can choose the wrong magnetic order, or give one to a crystal that really has none."], "caution": "The crystal's structure or ground state is in some doubt; see the notes after the results.", "values": {"band_gap_eV": 2.01, "gap_type": "between opposite spins", "valence_top_at": "H", "conduction_bottom_at": "near k = (0, 0, 0.33)", "least_direct_gap_eV": 3.15, "least_direct_gap_at": "M", "band_gap_with_spin_orbit_eV": 2.0, "sizes_of_the_largest_moments_within_atomic_spheres_μB": {"Hf": 0.34}}, "structure": {"cell": {"a": 7.884, "c": 9.983}, "sites": [["Hf", "2c", "1/3", "2/3", 0.25], ["C", "6h", 0.121, 0.2948, 0.25], ["C", "12i", 0.0218, 0.4369, 0.6797], ["C", "12i", 0.1044, 0.7581, 0.1353], ["H", "6h", 0.2657, 0.036, 0.25], ["H", "12i", 0.0994, 0.5637, 0.6159], ["H", "12i", 0.1314, 0.8077, 0.0326]], "relaxed_in": "r²SCAN+rVV10", "starting_structure": "a measured one from the Crystallography Open Database"}, "ground_state": {"method": "r²SCAN+rVV10", "program": "dft", "energy_above_hull_meV_per_atom": 200, "band_gap_eV": 1.48, "band_gap_with_spin_orbit_eV": 1.47, "magnetic_order": "ferromagnetic", "kind_of_order_is_decided_in_this_method": false}, "notes_on_the_results": {"notes": ["The valence top is in the majority spin, and the conduction bottom in the other.", "The gap with spin–orbit coupling is HSE06's, less the 0.01 eV that the coupling takes from the gap in r²SCAN+rVV10 on this structure.", "The remaining notes are on the crystal's structure and ground state.", "Its volume ends 5% smaller than in the measured structure from which it began. The calculation leaves out thermal and zero-point expansion.", "The magnetic order is undecided, since the lowest states are too close to rank with confidence.", "The gap depends on the order: in r²SCAN+rVV10 and on the same k-points, another state, with opposed spins and no net moment, has a gap that is 0.08 eV wider."]}, "run_times": {"this_property": ["HSE06 single point with band energies (62 atoms, 3×3×3 k-mesh, bands at 6 k-points, spin-polarised): 2.1 min on 16 vCPUs (Intel Xeon)."]}}